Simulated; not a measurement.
{"formula": "ThCoSb", "space_group": "F-43m", "property": "refractive index and optical absorption", "method": {"name": "r²SCAN by independent particles, moved to HSE06's gap, without excitons, local fields, phonons or spin–orbit coupling", "program": "dft", "known_error": "In our tests on 54 crystals with direct gaps over 1.2 eV, it missed the refractive index measured below the gap by 3% on average, while Abbe numbers were about a quarter too high, and absorption near the edge was often only half the measured."}, "notes": ["If p, d or f levels of Sb form a band edge, spin–orbit coupling mixes them, which can brighten a weak or forbidden transition, though not one that parity forbids.", "The onsets share the error of HSE06's gap. In our tests on eight compounds of Cr, Fe, Co or Ni without moments, HSE06's gap was always wider than the measured one, by 0.5 to 2.3 eV, about as much as it lay above plain r²SCAN's.", "The remaining notes are on the crystal's structure and ground state.", "r²SCAN puts the magnetic metals Cr, Fe and Co too low in energy beside many of their compounds, so one that has been made can seem unstable, most of all where that element is among its competing phases."], "caution": "Some of these results are doubtful; see the notes after them.", "structure": {"cell": {"a": 6.5}, "sites": [["Th", "4a", 0, 0, 0], ["Co", "4c", 0.25, 0.25, 0.25], ["Sb", "4b", 0.5, 0.5, 0.5]], "relaxed_in": "r²SCAN", "starting_structure": "a calculated one from the Alexandria database"}, "values": {"refractive_index_at_long_wavelengths": 4.19, "electronic_permittivity": 17.5, "refractive_index_at_589_nm": 6.38, "abbe_number": null, "onset_of_direct_absorption_at_1_per_μm_eV": 1.8, "onset_above_band_gap_eV": 0.66, "onset_of_direct_absorption_at_10_per_μm_eV": 1.92, "direct_absorption_at_589_nm_per_μm": 72, "efficiency_of_an_ideal_solar_cell_0.5_μm_thick_by_direct_absorption_percent": 14.9}, "ground_state": {"method": "r²SCAN", "program": "dft", "energy_above_hull_meV_per_atom": 46, "magnetic_order": "none"}, "notes_on_the_results": {"notes": ["Every transition is moved up by 0.60 eV, which makes the least direct gap 1.80 eV, as in HSE06. The band gap in HSE06 is 1.14 eV, and without phonons nothing is absorbed between the two.", "The transition across r²SCAN's least direct gap, at X, is weak: its Kane energy 2|p|²/m is 0.09 eV, as a mean over polarisations. That is summed over the 2 transitions within about 0.03 eV of the lowest. The first transition at that point whose mean Kane energy is 1 eV or more lies 1.99 eV higher.", "Up to 9 eV, the mean ε₂, smoothed by 0.1 eV, has peaks of 32 at 2.1 eV, 32 at 3.2 eV, 20 at 5.0 eV and 7.5 at 7.7 eV.", "Light of 589 nm lies above the direct gap, so the index there is the real part of a complex one, which we haven't tested and which can change fast with the wavelength. The index doesn't rise from 656 nm to 486, where it is 6.32 and 4.22, so it has no Abbe number.", "Sunlight (AM1.5G) offers 42.7 mA/cm² above the band gap of 1.14 eV, of which a film 500 nm thick on a mirror, with no reflection at its front, absorbs 19.5 by direct transitions. With only the radiative loss of a perfect absorber with that gap, a film's efficiency would be 14.9%. With so indirect a gap a real film also absorbs with a phonon's help, as silicon does, and could be far more efficient.", "Spin–orbit coupling, which is left out, narrows the least direct gap by 0.33 eV, and may move the onsets by as much. A solar cell's efficiency could be far from this one.", "The remaining notes are on the crystal's structure and ground state.", "Without spin–orbit coupling, a narrow gap in r²SCAN of a compound of Sb, Te, Hg or Tl can be too wide as well as too narrow."]}, "run_times": {"this_property": ["HSE06 single point with band energies (3 atoms, 6×6×6 k-mesh, bands at 4 k-points): 12 s on 16 vCPUs (Intel Xeon).", "r²SCAN single point with independent-particle optics (3 atoms, 8×8×8 k-mesh, 53 bands, k·p interpolation between the k-points): 34 s on 4 vCPUs (AMD EPYC).", "r²SCAN single point with independent-particle optics (3 atoms, 8×8×8 k-mesh, 1 k-point for the optics, 23 empty bands): 4 s on 4 vCPUs (AMD EPYC).", "Together these used 5.7 vCPU-minutes."]}}